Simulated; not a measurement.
{"formula": "LaB4", "space_group": "P4/mbm", "property": "relaxed structure and ground state", "method": {"name": "PBEsol", "program": "dft", "in_general": "The crystal is relaxed with density functional theory in a plane-wave PAW code, using PBEsol, a GGA functional, with spin. DFT starts from a learned potential's guess (PET-MAD or PET-OMat) where that lies near the starting structure, and from the starting structure too where the guess goes far. A few collinear magnetic orders are tried wherever a moment survives, and the relaxation keeps the starting symmetry unless such an order lowers it. All this is at 0 K, for perfectly ordered crystals, without zero-point energy, spin–orbit coupling, a Hubbard U or long-range dispersion forces."}, "structure": {"cell": {"a": 7.265, "c": 4.152}, "sites": [["La", "4g", 0.1845, 0.6845, 0], ["B", "4e", 0, 0, 0.2057], ["B", "4h", 0.4117, 0.9117, 0.5], ["B", "8j", 0.0389, 0.1738, 0.5]], "relaxed_in": "PBEsol", "starting_structure": "a measured one from the Crystallography Open Database", "before_relaxation": {"space_group": "P4/mbm", "cell": {"a": 7.324, "c": 4.181}, "sites": [["La", "4g", 0.1834, 0.6834, 0], ["B", "4e", 0, 0, 0.2088], ["B", "4h", 0.4116, 0.9116, 0.5], ["B", "8j", 0.0394, 0.1743, 0.5]]}}, "values": {"volume_Å3_per_atom": 10.96, "density_g_per_cm3": 5.52, "formation_energy_eV_per_atom": -0.589, "band_gap_eV": 0.0, "magnetic_order": "none"}, "measured": ["Measured at an unlisted temperature: a = 7.324 Å and c = 4.181 Å (Kato et al., Acta Crystallographica B, 1974; COD 2105437). The relaxed volume is 2.3% smaller. In the measured cell, the relaxed fractional coordinates put every atom within 0.02 Å of its measured place."], "notes_on_the_results": {"notes": ["Relaxed LaB₄: space group P4/mbm, 20 atoms in the primitive cell, 10.96 Å³ per atom, 5.52 g/cm³", "Neighbours: La has 18 B at 2.79 to 3.12 Å and 5 La (4 at 3.75 and 1 at 3.79 Å). B1 has 5 B (1 at 1.71 and 4 at 1.78 Å) and 4 La at 2.79 Å. B2 has 3 B (2 at 1.77 and 1 at 1.81 Å) and 6 La (4 at 2.95 and 2 at 3.12 Å). B3 has 5 B (1 at 1.77, 2 at 1.78 and 2 at 1.83 Å) and 4 La (2 at 2.83 and 2 at 2.89 Å).", "Formation energy: −0.589 eV per atom, from double hcp La (space group P6_3/mmc) and α-rhombohedral B (space group R-3m).", "Magnetism: no moments survive from a start with parallel spins.", "Band gap (PBEsol): none, as the valence and conduction bands overlap, by at least 0.60 eV. The density of states at the Fermi level, averaged over about 0.1 eV, is 0.12 per eV per atom."]}, "run_times": {"this_calculation": ["PBEsol single point, 4 runs (20 atoms): from 5 s (160 k-points, light settings) to 9 s (384 k-points) on 4 vCPUs (AMD EPYC), summing to 31 s.", "PBEsol relaxation (20 atoms, 160 k-points, 6 steps): 5 s on 16 vCPUs (AMD EPYC).", "PBEsol single point with band energies, 2 runs (20 atoms, 192 k-points): 7 s (bands at 128 k-points) and 16 s (bands at 338 k-points) on 16 vCPUs.", "PBEsol single point with band energies, 2 runs (20 atoms, 192 k-points): 11 s (bands at 26 k-points) and 16 s (bands at 11 k-points) on 4 vCPUs.", "Together these used 11 vCPU-minutes."]}}